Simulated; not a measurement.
{"formula": "Hf", "space_group": "P6/mmm", "property": "Bader charges", "method": {"name": "r²SCAN, with Bader's analysis of the density", "program": "our DFT code", "known_error": "In our tests on over 100 crystals, our DFT code's and VASP's mean charges of an element differed by 0.01 e in the median, and by about 0.3 e at most, in perchlorates, where our DFT code's match a calculation with all the electrons."}, "notes": ["Sites are numbered by element in the order of the structure's list, and are given only where an element's atoms differ by 0.05 e or more.", "A Bader charge is not an oxidation state: in a salt it's usually smaller, and in an alloy it also counts how the atoms share the space.", "Our own script averages the atoms' charges, and gives any maximum of the density on a bond between two like atoms of a non-metal or metalloid to those atoms.", "Electrons between the atoms, as in an electride, count as an atom's unless the density has a maximum there.", "The values leave out spin–orbit coupling."], "structure": {"cell": {"a": 4.974, "c": 3.089}, "sites": [["Hf", "1a", 0, 0, 0], ["Hf", "2d", "1/3", "2/3", 0.5]], "relaxed_in": "r²SCAN", "starting_structure": "a calculated one from the Open Quantum Materials Database"}, "values": {"mean_charges_e": {"Hf": 0.0}, "charges_of_unlike_sites_e": {"Hf1": 0.75, "Hf2": -0.38}, "mean_basin_volumes_Å3": {"Hf": 22.1}}, "ground_state": {"method": "r²SCAN", "program": "our DFT code", "energy_above_hull_meV_per_atom": 34, "magnetic_order": "none"}, "notes_on_the_results": {"notes": ["The remaining notes are on the crystal's structure and ground state.", "Another structure of this formula, a measured one (COD 1539076) in space group P6_3/mmc, lies 34 meV per atom below the crystal."]}, "run_times": {"this_property": ["Our DFT code, r²SCAN single point with Bader charges (3 atoms, 4,116 k-points): 17 s on 4 vCPUs (AMD EPYC)."]}}